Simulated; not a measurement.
{"material": "amorphous SiO₂/largely crystalline HfO₂ with an oxide layer of 75% Ba and 25% Gd", "family": "dipole layers between amorphous silica and largely crystalline hafnia", "design": {"dopant": "Gd", "codopant": "Ba", "share": 75}, "added_cations_1e14_per_cm2": {"Ba": 5.44, "Gd": 1.81}, "method": "Learned potentials made this structure. NEP89 quenched the two films, and PET-MAD relaxed them, and then, with every mass set to 25 u, melted the middle of the stack at 5000 K, held it at 3200 K for 4.5 ps, cooled it to 1400 K in 9 ps and then to 100 K, and relaxed it. r²SCAN in VASP at 420 eV (PAW, Γ point, dipole correction) then relaxed it for up to 12 steps, towards 0.12 eV/Å. Atoms tagged 0 stayed where the potentials put them, and those tagged 2 moved as one body. A threshold shift is the vacuum step of a blank, which is the same stack with a layer of HfO₂, less this stack's. The learned potential is poor for open 4f shells, so it melted Y in place of Gd, and only the DFT relaxation tells the two apart. There Gd is trivalent, with its 4f electrons held in the core, so their levels are left out of the gap. Our DFT code has no PAW file of Eu, Gd or Yb with 4f in the core, so VASP calculated these cells. The undoped ones are our DFT code's.", "check_against_measurements": "This method missed its check: for six elements, differences between mean shifts were 0.32 V off, where 0.25 was allowed and predicting no change gives 0.44. That supports a large change's direction, and not its size. The other quantities are unchecked. No measured shift was compared for Ba. Measured with Gd alone, in other stacks: about −0.35 V from a cap of unknown dose, though +0.11 V without the gate's silicon overlayer (Caraveo-Frescas et al., Applied Physics Letters, 2012).", "limits": "There is no silicon channel, gate metal or fixed charge, and the layer was put at the interface by hand. The potentials have no explicit long-range electrostatics. PET-MAD's energies favour large dipoles more than r²SCAN's do, so it probably exaggerates differences between layers. The slab's free faces can set its gap. The melt's height is fixed by an assumed volume for each oxide, which the added thickness mostly repeats.", "note": "This is one small glass. Its step scatters from glass to glass by 0.6 to 1.2 V, depending on the layer, so only the mean of many is a prediction. A state's shares are of its weight inside VASP's PAW spheres, and another division would give other shares.", "zero_of_the_shifts": "The blank only adds HfO₂ to HfO₂, which should shift nothing, yet its vacuum step lies 0.26 ± 0.05 V from that of the stack with no layer, for an unknown cause. So the zero of these shifts is unsure by about that much, and those from the blank were mostly more negative than the measured ones.", "threshold_shift_of_all_cells_V": {"mean": -1.005, "standard_error": 0.079, "cells": 126, "mean_from_the_stack_with_no_layer": -0.74}, "r2SCAN": {"vacuum_step_hafnia_less_silica_eV": -1.599, "slab_gap_eV": 3.748, "highest_filled_state_shares": {"Si": 0.01, "O": 0.95, "Hf": 0.01, "Gd": 0.01, "Ba": 0.01}, "lowest_empty_state_shares": {"Si": 0.0, "O": 0.14, "Hf": 0.86, "Gd": 0.0, "Ba": 0.0}, "threshold_shift_V": 0.637, "largest_force_left_eV_per_angstrom": 0.081, "dopants": {"Ba": {"effective_coordination_number": 4.71, "oxygen_bond_angstrom": 2.724, "share_of_its_oxygens_on_Si": 0.78, "share_of_its_oxygens_on_Hf": 0.26}, "Gd": {"effective_coordination_number": 5.39, "oxygen_bond_angstrom": 2.269, "share_of_its_oxygens_on_Si": 0.36, "share_of_its_oxygens_on_Hf": 0.64}}, "Si_O_Si_bridges": 41, "oxygens_on_one_Si": 14, "O_O_bonds": 0}, "structure_from_the_learned_potentials": {"cell_angstrom": [10.5, 10.5, 30.0], "elements": "Si O Si O O Si Si O Si O O O O Si O Si O O O O Si O Si O O Si Si Si O O O O Si O O Si O O O Si O O O Si O Si O O O O O O O Si Si O O O O O O O Si Si Si O Si O O Si O O Hf Hf Hf Hf Hf O O O Hf Hf O Hf Hf O O O O O O Hf O O O O O O Hf Hf O Hf O O O O O O Hf O O O Hf O Hf O Hf Hf O O O O O Hf O Hf O O O O O Hf Hf O Hf Hf O O O O O O O O O Gd Ba Ba O Ba O O Ba O Gd O Ba Ba O O O", "tags": "11110010100100000000010111100001010100101010001010110011000111111111001122212222211122112112121211111212111212122212112122121212122112212111212211111111111111111", "positions_angstrom": [[6.88, 4.746, 9.267], [5.745, 5.363, 12.553], [6.149, 2.712, 17.015], [9.677, 2.165, 14.896], [0.617, 8.298, 5.98], [5.634, 7.336, 8.66], [5.075, 4.36, 11.534], [6.863, 6.361, 9.11], [9.89, 0.688, 14.184], [8.092, 10.269, 8.056], [0.619, 5.64, 6.116], [4.929, 7.97, 9.977], [3.835, 1.949, 5.49], [0.667, 4.243, 6.946], [4.625, 6.351, 7.834], [8.202, 0.136, 6.462], [4.425, 3.103, 7.731], [7.179, 9.641, 5.65], [0.771, 4.534, 8.544], [8.822, 2.155, 8.69], [4.677, 1.736, 8.57], [5.431, 4.427, 9.922], [8.435, 2.931, 7.324], [2.824, 9.682, 9.774], [9.251, 4.701, 12.626], [1.496, 7.526, 11.66], [3.801, 2.331, 11.484], [1.352, 7.004, 6.576], [7.817, 1.752, 6.339], [5.42, 7.312, 5.488], [9.778, 3.491, 6.624], [0.564, 0.662, 10.227], [3.579, 0.453, 6.133], [10.121, 3.033, 10.864], [2.006, 3.444, 6.513], [3.921, 9.024, 10.807], [9.753, 10.49, 5.981], [1.272, 7.04, 8.209], [8.547, 10.24, 14.288], [5.799, 8.831, 6.054], [4.891, 9.919, 11.69], [2.869, 7.014, 6.027], [2.759, 1.607, 12.396], [7.788, 0.97, 9.105], [6.238, 1.427, 8.894], [0.658, 9.84, 6.478], [7.827, 4.196, 10.451], [2.009, 0.063, 5.923], [9.846, 5.744, 10.144], [0.725, 9.852, 8.087], [8.38, 0.763, 10.622], [0.65, 8.572, 10.642], [3.978, 0.544, 7.711], [3.627, 3.347, 6.335], [3.263, 3.05, 16.389], [5.372, 2.727, 11.999], [5.976, 8.555, 7.648], [4.214, 4.76, 5.736], [7.401, 4.099, 7.846], [0.867, 7.177, 13.075], [4.783, 3.615, 16.825], [3.88, 1.825, 9.958], [9.3, 4.477, 11.054], [0.795, 5.938, 9.375], [9.891, 1.408, 11.03], [2.997, 8.162, 11.86], [1.2, 9.781, 9.661], [0.687, 2.189, 18.641], [4.566, 9.791, 5.572], [4.319, 6.324, 6.232], [2.311, 4.045, 17.247], [1.749, 6.202, 10.66], [6.876, 4.449, 22.98], [9.463, 2.696, 24.078], [4.212, 9.698, 24.071], [2.74, 4.629, 19.105], [9.465, 9.695, 24.076], [8.316, 0.949, 24.504], [5.466, 6.196, 22.495], [2.745, 6.198, 22.691], [1.629, 4.449, 22.982], [5.343, 6.212, 20.251], [1.411, 4.364, 20.725], [10.323, 2.698, 20.407], [9.462, 6.194, 24.078], [5.507, 4.451, 24.455], [6.657, 6.223, 18.615], [8.487, 0.791, 17.38], [0.256, 7.951, 24.444], [4.097, 7.871, 20.434], [5.711, 8.876, 14.862], [1.629, 7.949, 22.975], [8.122, 8.177, 16.798], [8.315, 4.449, 24.506], [9.404, 4.523, 20.633], [0.256, 4.444, 24.452], [1.513, 6.32, 18.926], [1.425, 0.962, 20.821], [2.659, 8.07, 18.863], [2.384, 1.016, 18.755], [3.492, 2.552, 19.479], [6.878, 7.944, 22.976], [4.016, 6.151, 18.635], [2.742, 2.701, 22.695], [6.314, 0.942, 20.819], [3.719, 10.09, 19.33], [6.145, 1.587, 15.86], [0.218, 2.691, 22.496], [5.289, 2.852, 20.378], [7.997, 6.194, 22.684], [6.643, 7.926, 20.772], [5.463, 2.707, 22.495], [6.879, 0.948, 22.977], [2.742, 9.699, 22.683], [0.148, 9.851, 20.412], [5.505, 0.95, 24.443], [7.87, 0.801, 19.239], [5.302, 9.534, 20.382], [8.316, 7.941, 24.504], [8.617, 2.731, 19.168], [7.991, 2.7, 22.69], [3.066, 7.952, 24.502], [9.315, 0.97, 20.76], [4.213, 2.7, 24.081], [1.106, 8.015, 20.839], [1.626, 0.948, 22.977], [6.452, 9.67, 18.692], [3.066, 0.947, 24.502], [9.094, 6.722, 19.444], [0.214, 9.7, 22.491], [5.506, 7.949, 24.448], [7.762, 8.015, 18.687], [8.223, 4.774, 18.91], [3.065, 4.452, 24.512], [4.214, 6.199, 24.08], [0.192, 6.11, 20.412], [5.465, 9.694, 22.488], [1.255, 9.684, 18.713], [4.172, 4.589, 20.623], [6.647, 4.4, 20.653], [0.221, 6.194, 22.498], [3.032, 1.493, 16.911], [0.256, 0.944, 24.45], [7.988, 9.696, 22.694], [6.127, 2.168, 18.585], [9.651, 2.671, 17.033], [3.421, 0.218, 14.374], [4.927, 6.716, 16.208], [3.448, 4.003, 11.496], [6.738, 8.465, 12.597], [3.052, 3.117, 14.828], [0.688, 10.4, 14.723], [1.33, 3.881, 13.162], [2.907, 8.104, 16.958], [7.168, 10.058, 15.963], [9.73, 4.735, 17.721], [0.299, 8.038, 15.518], [7.332, 3.376, 13.775], [7.424, 3.725, 16.913], [10.025, 1.135, 12.602], [8.942, 9.447, 19.476]]}, "structure_after_r2SCAN": {"cell_angstrom": [10.5, 10.5, 30.0], "elements": "Si O Si O O Si Si O Si O O O O Si O Si O O O O Si O Si O O Si Si Si O O O O Si O O Si O O O Si O O O Si O Si O O O O O O O Si Si O O O O O O O Si Si Si O Si O O Si O O Hf Hf Hf Hf Hf O O O Hf Hf O Hf Hf O O O O O O Hf O O O O O O Hf Hf O Hf O O O O O O Hf O O O Hf O Hf O Hf Hf O O O O O Hf O Hf O O O O O Hf Hf O Hf Hf O O O O O O O O O Gd Ba Ba O Ba O O Ba O Gd O Ba Ba O O O", "tags": "11110010100100000000010111100001010100101010001010110011000111111111001122212222211122112112121211111212111212122212112122121212122112212111212211111111111111111", "positions_angstrom": [[6.859, 4.743, 9.258], [5.653, 5.429, 12.487], [6.196, 2.704, 16.756], [9.688, 2.177, 14.594], [0.617, 8.298, 5.98], [5.634, 7.336, 8.66], [5.002, 4.381, 11.49], [6.863, 6.361, 9.11], [9.932, 0.639, 14.03], [8.092, 10.269, 8.056], [0.619, 5.64, 6.116], [4.934, 7.957, 9.982], [3.835, 1.949, 5.49], [0.667, 4.243, 6.946], [4.625, 6.351, 7.834], [8.202, 0.136, 6.462], [4.425, 3.103, 7.731], [7.179, 9.641, 5.65], [0.771, 4.534, 8.544], [8.822, 2.155, 8.69], [4.677, 1.736, 8.57], [5.399, 4.443, 9.888], [8.435, 2.931, 7.324], [2.849, 9.684, 9.749], [9.23, 4.798, 12.591], [1.492, 7.568, 11.644], [3.777, 2.318, 11.465], [1.352, 7.004, 6.576], [7.817, 1.752, 6.339], [5.42, 7.312, 5.488], [9.778, 3.491, 6.624], [0.617, 0.76, 10.09], [3.579, 0.453, 6.133], [10.074, 3.048, 10.886], [2.006, 3.444, 6.513], [3.932, 9.035, 10.789], [9.753, 10.49, 5.981], [1.272, 7.04, 8.209], [8.583, 10.212, 14.1], [5.799, 8.831, 6.054], [4.915, 9.916, 11.669], [2.869, 7.014, 6.027], [2.747, 1.551, 12.356], [7.788, 0.97, 9.105], [6.238, 1.427, 8.894], [0.658, 9.84, 6.478], [7.797, 4.204, 10.454], [2.009, 0.063, 5.923], [9.818, 5.755, 10.088], [0.725, 9.852, 8.087], [8.408, 0.758, 10.604], [0.674, 8.641, 10.637], [3.978, 0.544, 7.711], [3.627, 3.347, 6.335], [3.344, 3.082, 16.09], [5.34, 2.76, 11.951], [5.976, 8.555, 7.648], [4.214, 4.76, 5.736], [7.401, 4.099, 7.846], [0.866, 7.234, 13.056], [4.829, 3.616, 16.658], [3.875, 1.807, 9.944], [9.276, 4.514, 11.033], [0.789, 5.944, 9.363], [9.931, 1.407, 10.954], [3.01, 8.178, 11.853], [1.23, 9.829, 9.636], [0.777, 2.214, 18.34], [4.566, 9.791, 5.572], [4.319, 6.324, 6.232], [2.346, 4.069, 16.92], [1.721, 6.234, 10.658], [6.903, 4.451, 22.619], [9.49, 2.698, 23.717], [4.24, 9.7, 23.71], [2.789, 4.632, 18.776], [9.492, 9.697, 23.715], [8.343, 0.951, 24.143], [5.494, 6.198, 22.134], [2.772, 6.2, 22.33], [1.656, 4.451, 22.621], [5.382, 6.214, 19.896], [1.461, 4.372, 20.387], [10.371, 2.714, 20.076], [9.489, 6.196, 23.717], [5.534, 4.453, 24.094], [6.699, 6.223, 18.291], [8.556, 0.782, 17.092], [0.284, 7.953, 24.083], [4.164, 7.884, 20.073], [5.708, 8.712, 14.649], [1.656, 7.951, 22.614], [8.234, 8.173, 16.542], [8.342, 4.451, 24.145], [9.46, 4.53, 20.298], [0.283, 4.446, 24.091], [1.567, 6.321, 18.594], [1.496, 0.944, 20.48], [2.718, 8.064, 18.534], [2.441, 1.016, 18.432], [3.545, 2.537, 19.166], [6.905, 7.946, 22.615], [4.048, 6.159, 18.303], [2.769, 2.703, 22.334], [6.376, 0.931, 20.497], [3.789, 10.095, 18.963], [6.163, 1.584, 15.602], [0.245, 2.693, 22.135], [5.335, 2.854, 20.046], [8.024, 6.196, 22.323], [6.681, 7.936, 20.431], [5.49, 2.709, 22.134], [6.906, 0.95, 22.616], [2.769, 9.701, 22.322], [0.202, 9.848, 20.065], [5.532, 0.952, 24.082], [7.941, 0.804, 18.93], [5.357, 9.548, 20.024], [8.343, 7.943, 24.143], [8.677, 2.738, 18.86], [8.019, 2.702, 22.329], [3.093, 7.954, 24.14], [9.4, 0.971, 20.411], [4.24, 2.702, 23.72], [1.158, 8.011, 20.492], [1.654, 0.95, 22.616], [6.516, 9.675, 18.349], [3.093, 0.949, 24.141], [9.131, 6.718, 19.136], [0.242, 9.702, 22.13], [5.534, 7.951, 24.086], [7.804, 8.004, 18.4], [8.262, 4.779, 18.586], [3.092, 4.454, 24.151], [4.241, 6.201, 23.719], [0.235, 6.111, 20.06], [5.492, 9.696, 22.127], [1.313, 9.686, 18.382], [4.226, 4.59, 20.264], [6.688, 4.4, 20.317], [0.249, 6.196, 22.136], [3.056, 1.527, 16.581], [0.283, 0.946, 24.089], [8.016, 9.698, 22.333], [6.201, 2.133, 18.306], [9.742, 2.674, 16.737], [3.418, -0.031, 14.201], [4.801, 6.56, 15.782], [3.389, 3.985, 11.434], [6.697, 8.215, 12.407], [3.261, 3.294, 14.537], [0.701, 10.418, 14.702], [1.285, 3.805, 13.093], [2.923, 8.108, 16.634], [7.142, 9.995, 15.727], [9.767, 4.771, 17.41], [0.254, 8.042, 15.476], [7.348, 3.288, 13.609], [7.464, 3.718, 16.636], [10.206, 0.979, 12.458], [8.982, 9.433, 19.186]]}, "run_times": ["melt and quench of 2 cells with the learned potential PET-MAD, 64 runs (161 atoms): 1,948 to 7,378 s each on 4 vCPUs (AMD EPYC, Intel Xeon).", "r²SCAN relaxation in VASP, 126 runs (161 atoms): 1,208 to 7,001 s each on 16 vCPUs (AMD EPYC, Intel Xeon).", "HSE06 single point in VASP, 4 runs (161 atoms): 1,937 to 2,268 s each on 16 vCPUs (AMD EPYC)."]}